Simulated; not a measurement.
{"step": "SiHCH3* → CH3* + SiH*", "face": "Mo(110)", "about": "Part of a network of reactions for the thermal atomic layer deposition of Mo on itself. The slab was cut from the crystal at rev-vdW-DF2's lattice (a = 3.149 Å), and is 6.7 Å thick, with its lowest 50% of atoms held. In rev-vdW-DF2's tests of this slab with Cl, CO and an adatom, a finer k-mesh than the energies' moved an energy of adsorption by up to 0.03 eV (1.5%), a wider cell (where the site was the same) by 0.02 eV (0.8%), and more held layers by 0.02 eV (0.9%), where the percentages are of those energies' mean size. ", "method": "Plane-wave PAW DFT in our DFT code. rev-vdW-DF2 made the structures and vibrations, from starts that learned potentials proposed, and r²SCAN+rVV10, optB88-vdW and RPBE are single points on those structures. optB88-vdW is close kin to rev-vdW-DF2, so their agreement shows little, and RPBE has no dispersion, so it binds large fragments too weakly. A star marks what is adsorbed. Each fragment is alone in its cell on a clean face, where a film that grows is crowded and rough. Energies are electronic, with no zero-point energy unless they say so. The slab is Mo64, with its lowest 32 atoms held, in a cell of 1.12 nm² by 22.5 Å, with a dipole correction. Its k-mesh is 2×2 shifted for structures and 3×3 for energies, which are extrapolated from a Gaussian smearing of 0.2 eV. Each energy had a search for lower electronic states. rev-vdW-DF2's also tested for a magnet, and the other methods have spin only where it found one. Wavenumbers are with the slab held still, so by the reduced mass the stretch of a bond to one of its atoms is too low, by up to about half where that atom is much the lighter. Reactants and products are each at their lowest found, and apart, from runs that aren't among those timed here. Atoms count as bonded within 1.22 times the sum of their covalent radii plus 0.1 Å, and hollows of different stacking aren't told apart.", "search": "The learned potential PET-MAD began 18 scans and 40 guesses with the bonds half made, and refined the lowest, which it also tried at 24 other places. Another learned potential climbed from 32 copies of the lowest tops. DFT tried 3 of the lowest paths, and a lower one may exist. Moves between sites and conformers are taken to be faster than the step. One calculator jumped between all these structures, which is the likely cause of any warning on its trajectory's energy.", "known_errors": ["Against 15 barriers of small molecules on Ru, Rh, Ir and NiAl, derived from measurements (three are those of functionals that match molecular beams, one of them RPBE), the mean absolute error was 0.41 eV (46% of the mean size) in rev-vdW-DF2, 0.50 (55%) in r²SCAN+rVV10, 0.35 (39%) in optB88-vdW and 0.16 (18%) in RPBE. On average rev-vdW-DF2 put the 7 from the gas 0.56 eV (77%) too low, the 5 splittings on the surface 0.29 eV (31%) too low and the 3 recombinations 0.28 eV (22%) too high. In rev-vdW-DF2, 29 differences between them of over 0.2 eV (0.87 on average) were 58% off, and 86% had the right sign. So rev-vdW-DF2 missed our pass mark (0.2 eV and 25%, with differences under 50% off and 85% right in sign). RPBE met it. Trends between faces are barely tested. No measured case had a halogen, a precursor or a large ligand, or was on Mo or a silicide.", "A random 162 steps were searched again on PET-MAD alone, about three times as hard and from another seed. In rev-vdW-DF2 its top was over 0.1 eV lower (about 14% of a typical barrier) in 24, and that much higher in 11. Only 10 of the lower ones were converged saddles that lead to the products, and those were at most 0.5 eV lower.", "As a test of the program alone, VASP made r²SCAN+rVV10 single points on the same structures for 1099 steps of smaller fragments without spin. Its barriers differed from our DFT code's by a mean 0.004 eV (0.6% of their mean size), and by at most 0.03."], "outcome": "The top is a saddle that was converged on DFT's forces, with a negative curvature along its mode. DFT relaxations from its two sides gave the structures before and after it. Those could stop at 0.05 eV/Å, so either may be a shelf and no true minimum.", "top_above_the_reactants_eV": {"rev-vdW-DF2": 1.06, "r²SCAN+rVV10": 1.11, "optB88-vdW": 1.06, "RPBE": 1.27, "range": "0.21 eV, 19% of their mean size (0.05 eV without RPBE)"}, "reaction_energy_eV": {"rev-vdW-DF2": -0.06, "r²SCAN+rVV10": -0.1, "optB88-vdW": -0.02, "RPBE": 0.23, "range": "0.33 eV, 322% of their mean size (0.08 eV without RPBE)", "signs": "differ, but only by RPBE's"}, "rates": {"about": "By transition-state theory, at kT/h over the highest in free energy of the top and the two sides, with no tunnelling, diffusion or count of equivalent paths. Where two fragments meet, a constant is per site, and is to be multiplied by both coverages. The adsorbate's atoms vibrate harmonically on a rigid slab, with imaginary modes and those under 50 cm⁻¹ raised to that, which understates the entropy of what is loosely bound.", "°C": [200, 300, 400], "forward": {"rev-vdW-DF2_zero_point_change_to_the_top_eV": -0.04, "rev-vdW-DF2_prefactor_over_the_top_at_300_°C_per_s": "9.4e+11", "log10_rate_constant_per_s": {"rev-vdW-DF2": [1.1, 3.0, 4.4], "r²SCAN+rVV10": [0.5, 2.6, 4.0], "optB88-vdW": [1.1, 3.0, 4.3], "RPBE": [-1.1, 1.2, 2.8], "range": [2.2, 1.8, 1.6], "range_without_RPBE": [0.6, 0.4, 0.4]}}, "backward": {"rev-vdW-DF2_zero_point_change_to_the_top_eV": 0.02, "rev-vdW-DF2_prefactor_over_the_top_at_300_°C_per_s": "1.6e+13", "log10_rate_constant_per_s": {"rev-vdW-DF2": [1.1, 3.2, 4.7], "r²SCAN+rVV10": [0.1, 2.4, 4.0], "optB88-vdW": [1.4, 3.5, 5.0], "RPBE": [1.9, 3.9, 5.3], "range": [1.8, 1.5, 1.3], "range_without_RPBE": [1.3, 1.1, 1.0]}}}, "in_rev-vdW-DF2": {"apart": {"SiHCH3*": "Si to 4 Mo; H to 1 Mo", "CH3*": "C to 3 Mo", "SiH*": "Si to 4 Mo"}, "along_the_path": {"before": {"eV_against_the_top_on_the_structures_mesh": -0.21, "parting_C1–Si5_Å": 1.94, "bonded": "C to 1 Mo; Si to 3 Mo"}, "top": {"eV_against_the_top_on_the_structures_mesh": 0.0, "parting_C1–Si5_Å": 2.2, "bonded": "C to 1 Mo; Si to 4 Mo"}, "after": {"eV_against_the_top_on_the_structures_mesh": -1.08, "parting_C1–Si5_Å": 3.52, "bonded": "C to 3 Mo; H to 1 Mo; Si to 4 Mo"}}, "at_the_top": {"bonds_to_the_slab_Å": {"C1–Mo(s)": [2.46], "Si5–Mo(s)": [2.47, 2.47, 2.75, 3.01]}, "own_bonds_Å": {"C1–H2": 1.1, "C1–H3": 1.13, "C1–H4": 1.1, "C1–Si5": 2.2, "Si5–H6": 1.5}, "bader_charge_e": -0.46, "bader_charges_e": {"C1": -0.52, "H2": 0.04, "H3": -0.05, "H4": 0.03, "Si5": 0.66, "H6": -0.62}, "work_function_eV": {"clean": 4.84, "with_it": 4.58}, "d_band_centre_of_the_bonded_atoms_when_clean_eV": -0.21, "largest_move_of_a_slab_atom_Å": 0.08, "wavenumbers_cm-1": "289i 107 112 176 226 327 364 444 581 686 732 1181 1309 1385 2086 2586 2942 3013", "structure_Å": "C1 0.00 0.00 2.35; H2 0.82 -0.12 3.07; H3 0.19 1.04 1.96; H4 -0.96 0.07 2.88; Si5 -0.37 -2.11 1.87; H6 -0.36 -2.37 3.35; Mo(s) 0.48 -0.70 0.04; Mo(s) -1.43 -3.34 0.01; Mo(s) -2.34 -0.77 0.03; Mo(s) 1.34 -3.30 0.08"}}, "run_times": ["a search for a fragment's poses with the learned potential PET-MAD (70 atoms): 107 s on 16 vCPUs (AMD EPYC).", "a search for a step's saddles with the learned potential PET-MAD (70 atoms): 846 s on 16 vCPUs (AMD EPYC).", "rev-vdW-DF2 search for a saddle and its ends in our DFT code, with the learned potential PET-MAD choosing the steps, 2 runs (70 atoms): 371 to 459 s each on 16 vCPUs (AMD EPYC).", "rev-vdW-DF2 relaxation of a slab in our DFT code (64 atoms): 29 s on 16 vCPUs (AMD EPYC).", "rev-vdW-DF2 single point on a slab in our DFT code, with a search for lower electronic states, 3 runs (64 to 70 atoms): 19 to 356 s each on 16 vCPUs (AMD EPYC, Intel Xeon).", "r²SCAN+rVV10 single point on a slab in our DFT code, with a search for lower electronic states, 2 runs (64 to 70 atoms): 123 to 141 s each on 16 vCPUs (AMD EPYC).", "optB88-vdW single point on a slab in our DFT code, with a search for lower electronic states, 2 runs (64 to 70 atoms): 37 to 47 s each on 16 vCPUs (AMD EPYC).", "RPBE single point on a slab in our DFT code, with a search for lower electronic states, 2 runs (64 to 70 atoms): 32 to 36 s each on 16 vCPUs (AMD EPYC).", "searches for saddles and their ends with a learned potential, and not DFT (70 atoms): 23 s on one shared H100.", "rev-vdW-DF2 force constants of an adsorbate by finite differences in our DFT code (70 atoms): 585 s on 16 vCPUs (AMD EPYC)."]}